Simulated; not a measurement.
{"formula": "Pt5In3", "space_group": "Cmmm", "property": "orbital make-up of the electronic states", "method": {"name": "r²SCAN, with Löwdin's projections of the states", "program": "our DFT code", "known_error": "In our tests on 61 crystals, our DFT code and VASP agreed within 0.05 eV on a centre and 1 point on a share nine times in ten, but another choice of orbitals often changes a share by 10 to 60% of itself, and typically moves a centre by 0.1 eV, or by 0.3 for an early metal's d and 0.7 for a metal's p."}, "notes": ["Our DFT code projects the states on free atoms' orbitals, made orthogonal by Löwdin's method, and our own script averages over energy, so counts and shares are approximate.", "A shell's centre is the mean energy of the middle 80% of its filled states, over all its element's atoms, and its marks are the means around their 10% and 90% points. Its count includes its share of the bonds, so a formally empty shell has one too.", "Energies are from the Fermi level, and states are counted down to −12 eV, or −17 for In 5s and In 5p. A shell may have gaps between its marks, so its centre is a mean and needn't be a level. Weight in a distant band can pull a mark far out, and the centre too.", "Densities of states are of both spins, and are converged to about 5%, except beside narrow peaks and in dips. Those at the Fermi level are averaged over about 0.1 eV, so beside a steep edge they take in its tail.", "The rest of the states lies in shells that aren't named, such as most elements' outer s, or in no orbital, as between the atoms. Most metals' empty p shells aren't projected on, so their neighbours' counts and shares take in part of that weight.", "These states are calculated without spin–orbit coupling, which would split In 5p and Pt 5d."], "caution": "The crystal's structure or ground state is in some doubt; see the notes after the results.", "structure": {"cell": {"a": 7.848, "b": 8.245, "c": 4.175}, "sites": [["Pt", "2a", 0, 0, 0], ["Pt", "4e", 0.25, 0.25, 0], ["Pt", "4h", 0.2758, 0, 0.5], ["In", "2b", 0.5, 0, 0], ["In", "4j", 0, 0.2193, 0.5]], "relaxed_in": "r²SCAN", "starting_structure": "a calculated one from the Alexandria database"}, "values": {"filled_shells": {"Pt 5d": {"electrons_per_atom": 9.1, "centre_eV": -3.49, "lower_mark_eV": -5.6, "upper_mark_eV": -1.6}, "In 5s": {"electrons_per_atom": 1.1, "centre_eV": -7.08, "lower_mark_eV": -9.9, "upper_mark_eV": -1.9}, "In 5p": {"electrons_per_atom": 2.1, "centre_eV": -4.89, "lower_mark_eV": -8.5, "upper_mark_eV": -1.4}}, "states_at_the_fermi_level_per_eV_per_atom": 0.31, "mean_states_per_eV_per_atom_in_ranges_from_the_fermi_level": {"−1.5 to 0 eV": 0.39, "−0.3 to 0 eV": 0.26, "0 to 0.3 eV": 0.36, "0 to 1.5 eV": 0.36}, "shares_at_the_fermi_level_percent": {"Pt 5d": 56, "In 5p": 28, "In 5s": 5, "the rest": 11}, "states_at_the_fermi_level_per_eV_per_atom_of_its_element": {"Pt 5d": 0.28, "In 5s": 0.038, "In 5p": 0.23}}, "ground_state": {"method": "r²SCAN", "program": "our DFT code", "energy_above_hull_meV_per_atom": 52, "magnetic_order": "none"}, "notes_on_the_results": {"notes": ["Within 1.5 eV of the Fermi level the density of states, per eV and atom and averaged over about 0.1 eV, is highest (0.84) at the lower end of that range. Within 1.5 eV of the Fermi level it is lowest (0.15) at −0.45 eV.", "The remaining notes are on the crystal's structure and ground state.", "Learned potentials relaxed some other structures of this formula and put them higher, and DFT didn't calculate them, so one may still be lower."]}, "run_times": {"this_property": ["Our DFT code, r²SCAN single point with density of states (8 atoms, 324 k-points, 2,304-point k-mesh for the density of states): 21 s on 16 vCPUs (AMD EPYC)."]}}